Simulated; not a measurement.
{"formula": "Sr2NbN3", "space_group": "C2/c", "property": "point defect", "of": {"defect": "interstitial Nb"}, "method": {"name": "DD-RSH-CAM supercell at one k-point, with the atoms held where r²SCAN left them after a search in PBEsol, and corrected for its size", "program": "VASP 6.6.1, with our DFT code for the band gap and the permittivities, and pydefect 0.10.1 for the correction"}, "notes": ["Charges from +5 to −1 were calculated, in a supercell of 72 atoms whose images lie 10.6 Å apart. There, at one mean-value k-point, away from Γ, VASP relaxed 19 defect structures with PBEsol, and then, with r²SCAN, the best at each charge that the defect held. A relaxation stops, often at its first step in the second functional, once it is predicted to gain under 4 meV more in the first or 8 meV in the second, and that gain is counted. One that runs out of steps may have up to 50 meV left. The size correction (after Kumagai and Oba) uses a static permittivity of 13.2 to 16.3 by axis.", "Each charge's spin was chosen at a k-point that splits degenerate levels, and in PBEsol unless another came close there, so a higher one may be the true one. Only its likeliest places were calculated, so a lower one may have been missed. Only the nearest neighbours are listed, so longer bonds may be left out.", "The remaining notes are on the crystal's structure and ground state.", "The gap in r²SCAN is typically 20 to 30% too narrow, by our tests."], "caution": "Some of these results are doubtful; see the notes after them.", "values": {"host_band_gap_eV": 3.88, "stable_charges": [5, 3, 2, 1, 0, -1], "transition_levels": [{"charges": "+5/+3", "above_valence_band_eV": 1.4, "below_conduction_band_eV": 2.48}, {"charges": "+3/+2", "above_valence_band_eV": 1.91, "below_conduction_band_eV": 1.97}, {"charges": "+2/+1", "above_valence_band_eV": 2.16, "below_conduction_band_eV": 1.72}, {"charges": "+1/0", "above_valence_band_eV": 2.64, "below_conduction_band_eV": 1.24}, {"charges": "0/-1", "above_valence_band_eV": 2.99, "below_conduction_band_eV": 0.89}]}, "structure": {"cell": {"a": 6.022, "b": 11.237, "c": 12.567, "beta": 92.53}, "sites": [["Sr", "8f", 0.2301, 0.1157, 0.4227], ["Sr", "8f", 0.2414, 0.2017, 0.8578], ["Nb", "8f", 0.2333, 0.4987, 0.3368], ["N", "4e", 0, 0.5874, 0.25], ["N", "4e", 0, 0.998, 0.25], ["N", "8f", 0.1669, 0.338, 0.3749], ["N", "8f", 0.2097, 0.0929, 0.0406]], "relaxed_in": "r²SCAN", "starting_structure": "a calculated one from the Materials Project"}, "ground_state": {"method": "r²SCAN", "program": "our DFT code", "energy_above_hull_meV_per_atom": 0, "magnetic_order": "none"}, "notes_on_the_results": {"notes": ["VASP then ran DD-RSH-CAM on seven of the defect's structures and on the perfect cell, with the atoms held. Those are the states that were stable in r²SCAN or might become so, with any other spin that lay lowest in PBEsol but that neither of the two could hold, and the hybrid hasn't tested any other charge. The valence-band top is the perfect cell's highest level, moved by r²SCAN's step from its k-point to the true top, and the gap of 3.9 eV is DD-RSH-CAM's by our DFT code. DD-RSH-CAM's share of exact exchange falls from 100% at short range to 18% at long range, which is the inverse of the crystal's electronic permittivity, and is half way between at 0.4 Å. Where a band edge is made of d levels whose shell isn't full, DD-RSH-CAM's gap can be far too wide: by 1 to 3 eV in the monoxides from MnO to NiO (Liu et al., 2020, J. Phys.: Condens. Matter 32, 015502). In our tests it is 0.7 eV too wide in TiO₂, whose shell is empty, and in LiCoO₂, whose cobalt has no moment, it is 6.5 eV where HSE06 gives 4.2.", "As the Fermi level rises through the gap, the defect's charge goes from +5 to +3, then +2, then +1, then 0, then −1. (+5/+3) lies 1.40 eV above the valence-band top and 2.48 eV below the conduction-band bottom. It takes more than one electron at once (negative U), and there the charge +4 lies 0.31 eV higher. (+3/+2) lies 1.91 eV above the valence-band top and 1.97 eV below the conduction-band bottom. (+2/+1) lies 2.16 eV above the valence-band top and 1.72 eV below the conduction-band bottom. (+1/0) lies 2.64 eV above the valence-band top and 1.24 eV below the conduction-band bottom. (0/−1) lies 2.99 eV above the valence-band top and 0.89 eV below the conduction-band bottom.", "Counting from the valence-band top, the study from r²SCAN's energies, in HSE06's gap of 3.4 eV, has (+5/+3) at 1.25 eV; (+3/+2) at 1.46 eV; (+2/+1) at 1.88 eV; (+1/0) at 2.31 eV; (0/−1) at 2.63 eV. That puts (+5/+3) 2.11 eV, (+3/+2) 1.90 eV, (+2/+1) 1.48 eV, (+1/0) 1.05 eV and (0/−1) 0.73 eV below HSE06's conduction-band bottom.", "At a charge of +3, it has 3 N at 1.93 to 1.97 Å, and one Sr atom has moved 1.4 Å away from it. At a charge of +2, with one unpaired electron and 63% of the atoms' spin on two Nb, it has 3 N at 1.94 to 2.12 Å, and 2 Sr atoms have moved 0.8 to 1.0 Å away from it. At a charge of +1, it has 3 N at 1.97 to 2.13 Å, and 2 Sr atoms have moved 0.9 to 1.0 Å away from it. At a charge of +5, it has 4 N at 1.93 to 2.00 Å, and one N atom has moved 1.0 Å towards it. At a charge of 0, with one unpaired electron and 70% of the atoms' spin on one Nb, it has 3 N at 2.02 to 2.28 Å, and 2 Sr atoms have moved 0.8 to 1.0 Å away from it.", "At a charge of +5, DD-RSH-CAM leaves a force of 0.9 eV/Å, net of any in the perfect cell, on an atom, so that state might gain up to some tenths of an eV by relaxing.", "Where Nb has a partly filled d or f shell, its levels are less sure, since its structures and spins come from semilocal functionals, and a hybrid too can misplace such a shell. At a charge of +5 the correction for the cell's size is 3.5 eV. It takes the charge as a point, and hasn't been tested here at so high a charge, so what rests on that state is less sure than usual.", "In r²SCAN another spin lay about as low at a charge of +1. The hybrid may not have been run with that spin, so such a charge may be more stable than it seems here.", "The remaining notes are on the crystal's structure and ground state.", "Learned potentials relaxed some other structures of this formula and put them higher, and DFT didn't calculate them, so one may still be lower."], "on_the_method": {"known_error": "This sort of defect wasn't checked systematically, but donors' levels deeper than 0.1 eV were 0.4 eV from measured ones on average, and anion vacancies' 0.2 eV."}}, "run_times": {"this_property": ["Our DFT code, r²SCAN DFPT permittivity and Born charges with their ground state (24 atoms, 40 k-points, further k-points of its own for the field's response): 37 s on 16 vCPUs (AMD EPYC).", "Our DFT code, RPA@r²SCAN dielectric matrix at one q-point with its ground state (24 atoms, 3 k-points, 1,772 empty bands, 150 eV screening cutoff): 67 s on 16 vCPUs (AMD EPYC).", "Our DFT code, DD-RSH-CAM single point (24 atoms, 24 k-points): 4.0 min on 16 vCPUs (AMD EPYC).", "Our DFT code, DD-RSH-CAM's screened stand-in single point with band energies (24 atoms, 24 k-points, bands at 6 k-points): 5.7 min on 16 vCPUs (AMD EPYC).", "Our DFT code, r²SCAN single point (24 atoms, 24 k-points): 12 s on 4 vCPUs (AMD EPYC).", "Our DFT code, HSE06 single point with band energies (24 atoms, 24 k-points, bands at 6 k-points): 3.8 min on 16 vCPUs (AMD EPYC).", "Our DFT code, r²SCAN single point with band energies (24 atoms, 50 k-points, bands at 4 k-points): 10 s on 16 vCPUs (AMD EPYC).", "Our DFT code, r²SCAN DFPT Γ-point phonons, permittivity and Born charges with their ground state (24 atoms, 40 k-points, further k-points of its own for the field's response): 2.0 min on 16 vCPUs (AMD EPYC).", "pydefect, finite-size charge corrections, 30 runs: 2 to 4 s each on 4 vCPUs, summing to 79 s.", "Its runs, timed or not, include those on the perfect crystal, and the semilocal search for the defect's structures."]}}